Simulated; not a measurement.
{"formula": "Nb4Ir5Sb5", "space_group": "I-4", "property": "orbital make-up of the electronic states", "method": {"name": "r²SCAN, with Löwdin's projections of the states", "program": "our DFT code", "known_error": "In our tests on 61 crystals, our DFT code and VASP agreed within 0.05 eV on a centre and 1 point on a share nine times in ten, but another choice of orbitals often changes a share by 10 to 60% of itself, and typically moves a centre by 0.1 eV, or by 0.3 for an early metal's d and 0.7 for a metal's p."}, "notes": ["Our DFT code projects the states on free atoms' orbitals, made orthogonal by Löwdin's method, and our own script averages over energy, so counts and shares are approximate.", "A shell's centre is the mean energy of the middle 80% of its filled states, over all its element's atoms, and its marks are the means around their 10% and 90% points. Its count includes its share of the bonds, so a formally empty shell has one too.", "Energies are from the valence-band top, and states are counted down to −12 eV, or −17 for Nb 4d, Sb 5s and Sb 5p. A shell may have gaps between its marks, so its centre is a mean and needn't be a level. Weight in a distant band can pull a mark far out, and the centre too.", "The shares of the highest filled and the lowest empty state are means over any states that are degenerate with them. Those within 0.3 eV can differ, since a flatter band nearby can outweigh that state.", "The rest of the states lies in shells that aren't named, such as most elements' outer s, or in no orbital, as between the atoms. Most metals' empty p shells aren't projected on, so their neighbours' counts and shares take in part of that weight.", "These states are calculated without spin–orbit coupling, which would split Ir 5d and Sb 5p."], "caution": "The crystal's structure or ground state is in some doubt; see the notes after the results.", "structure": {"cell": {"a": 9.739, "c": 6.22}, "sites": [["Nb", "8g", 0.0974, 0.1986, 0.2541], ["Ir", "2a", 0, 0, 0], ["Ir", "8g", 0.1084, 0.7144, 0.4763], ["Sb", "2c", 0, 0.5, 0.25], ["Sb", "8g", 0.0892, 0.2182, 0.7573]], "relaxed_in": "r²SCAN", "starting_structure": "a calculated one from the Open Quantum Materials Database"}, "values": {"filled_shells": {"Nb 4d": {"electrons_per_atom": 4.1, "centre_eV": -2.47, "lower_mark_eV": -5.7, "upper_mark_eV": -0.5}, "Ir 5d": {"electrons_per_atom": 8.0, "centre_eV": -3.06, "lower_mark_eV": -4.9, "upper_mark_eV": -1.2}, "Sb 5s": {"electrons_per_atom": 1.5, "centre_eV": -9.9, "lower_mark_eV": -10.8, "upper_mark_eV": -4.9}, "Sb 5p": {"electrons_per_atom": 3.4, "centre_eV": -3.48, "lower_mark_eV": -5.7, "upper_mark_eV": -0.6}}, "shares_within_0.3_eV_of_the_valence_band_top_percent": {"Nb 4d": 34, "Ir 5d": 32, "Sb 5p": 25, "Sb 5s": 1, "the rest": 8}, "shares_within_0.3_eV_of_the_conduction_band_bottom_percent": {"Nb 4d": 81, "Ir 5d": 6, "Sb 5p": 6, "Sb 5s": 3, "the rest": 3}, "shares_of_the_highest_filled_state_percent": {"Nb 4d": 35, "Ir 5d": 33, "Sb 5p": 23, "the rest": 9}, "shares_of_the_lowest_empty_state_percent": {"Nb 4d": 87, "Sb 5s": 4, "Ir 5d": 4, "Sb 5p": 3, "the rest": 3}}, "ground_state": {"method": "r²SCAN", "program": "our DFT code", "energy_above_hull_meV_per_atom": 0, "magnetic_order": "none"}, "notes_on_the_results": {"notes": ["The remaining notes are on the crystal's structure and ground state.", "Without spin–orbit coupling, a narrow gap in r²SCAN of a compound of Sb, Te, Hg or Tl can be too wide as well as too narrow."]}, "run_times": {"this_property": ["Our DFT code, r²SCAN single point with density of states (14 atoms, 6×6×6 k-mesh, 11×11×11 k-mesh for the density of states): 94 s on 16 vCPUs (AMD EPYC)."]}}